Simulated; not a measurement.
{"formula": "ReB4", "space_group": "P6_3/mmc", "property": "the elastic constants, and the bulk, shear and Young's moduli, in a hybrid", "method": {"name": "small strains in a hybrid, starting from the crystal as relaxed in B3LYP", "program": "dft", "run_in": "B3LYP", "as_run": ["The DFT code strained the relaxed crystal in B3LYP. Its stresses are corrected for a coarse k-mesh by runs of r²SCAN. r²SCAN has next to no gap there, so a second coarse mesh checks that correction. With unscreened exchange a metal's shear constants may be further off."], "by_quantity": ["bulk modulus: B3LYP, Hill's mean"], "in_general": "The crystal is strained slightly along each independent direction, in the hybrid that relaxed it and its own magnetic order. Each cell's atoms are relaxed on a coarse k-mesh, and r²SCAN's change of stress on a fine one corrects for that, except in a magnetic or correlated insulator, or where a strain nearly closes r²SCAN's gap. The moduli are Hill's means at 0 K. The DFT code relaxes the crystal and each strained cell's atoms, and gives the stresses. Our own scripts combine them and fit the constants.", "caveats": ["Those differ slightly, which adds to the error of any difference between the runs, and can by itself fail a check."]}, "caution": "Some of these results are doubtful; see the notes after them.", "values": {"bulk_modulus_in_GPa": 311, "shear_modulus_in_GPa": 229, "Young's_modulus_in_GPa": 552}, "structure": {"cell": {"a": 2.944, "c": 10.802}, "sites": [["Re", "2c", "1/3", "2/3", 0.25], ["B", "4f", "1/3", "2/3", 0.0416], ["B", "4f", "1/3", "2/3", 0.6148]], "relaxed_in": "B3LYP", "starting_structure": "a guess, made by putting its elements into the structure of WB4 from the Open Quantum Materials Database"}, "notes_on_the_results": {"notes": ["The DFT code strained the relaxed crystal in B3LYP. Its stresses are corrected for a coarse k-mesh by runs of r²SCAN. r²SCAN has next to no gap there, so a second coarse mesh checks that correction. With unscreened exchange a metal's shear constants may be further off.", "Elastic constants in GPa (atoms relaxed under strains of about 2%, x along a and y in the plane of a and b): C₁₁ = 587, C₁₂ = 109, C₁₃ = 117, C₃₃ = 1025, C₄₄ = 171.", "A polycrystal, by Hill's mean: bulk modulus 311 GPa, shear modulus 229 GPa, Young's modulus 552 GPa, Poisson's ratio 0.20.", "With 300 k-points on the coarse mesh in place of 243, the bulk and shear moduli are 311 and 226 GPa, and single strains' stiffnesses move by up to 3%.", "Held at B3LYP's lattice and not its own, and with its atoms relaxed, r²SCAN gives a bulk modulus of 307 GPa and a shear modulus of 233 GPa."], "on_the_method": {"caveats": ["With 300 k-points on the coarse mesh in place of 243, the bulk and shear moduli are 311 and 226 GPa, and single strains' stiffnesses move by up to 3%."]}}, "run_times": {"this_calculation": ["r²SCAN relaxation in a fixed cell for the elastic constants, 5 runs (10 atoms, 2,400 k-points): from 7 s (4 steps) to 27 s (5 steps) on 16 vCPUs, summing to 82 s.", "B3LYP relaxation in a fixed cell for the elastic constants, 4 runs (10 atoms, 243 k-points): from 31 s (4 steps) to 1.7 min (6 steps) on 16 vCPUs (AMD EPYC), summing to 4.0 min.", "r²SCAN single point for the elastic constants, 8 runs (10 atoms): from 3 s (243 k-points) to 5 s (300 k-points) on 4 vCPUs (AMD EPYC), summing to 31 s.", "r²SCAN single point for the elastic constants, 2 runs (10 atoms, 2,400 k-points): 6 s each on 4 vCPUs (AMD EPYC).", "r²SCAN single point for the elastic constants, 2 runs (10 atoms, 2,400 k-points): 5 to 10 s each on 16 vCPUs.", "B3LYP single point for the elastic constants, 4 runs (10 atoms, 300 k-points): 11 to 41 s each on 16 vCPUs (AMD EPYC), summing to 94 s.", "Together these used 2.0 vCPU-hours."]}}